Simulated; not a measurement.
{"formula": "Ba2LaGeSe5", "space_group": "Cmc2_1", "property": "surface energy and work function", "of": {"face": "(0 1 0)", "termination": "Se, with Se at 0.69 Å beneath it as cut"}, "method": {"name": "r²SCAN+rVV10 on a slab", "program": "dft", "known_error": "In our r²SCAN tests, work functions were 0.2 eV too low on average and up to 0.7 (37 faces of 16 crystals), and five elements' mean surface energies within 21% of measurement; compounds' are untested."}, "notes": ["The surface stress is rough: in our test on one face of a metal, it went from 0.8 to 1.9 N/m with the mesh and the thickness.", "The cut isn't flat, but goes round some atoms.", "The cut breaks 13.5 Ba–Se (3.31 to 3.69 Å) bonds per nm², for the two new faces together.", "The slab is bare and stoichiometric. A learned potential (PET-OMat) chose its cut and starting positions, from which r²SCAN+rVV10 relaxed it. A reconstruction may have been missed, and no other thickness was tried."], "caution": "Some of these results are doubtful; see the notes after them.", "structure": {"cell": {"a": 4.541, "b": 18.652, "c": 13.04}, "sites": [["Ba", "4a", 0, 0.1172, 0], ["Ba", "4a", 0, 0.1231, 0.3526], ["La", "4a", 0, 0.2007, 0.659], ["Ge", "4a", 0, 0.4489, 0.2575], ["Se", "4a", 0, 0.0336, 0.68], ["Se", "4a", 0, 0.2993, 0.0114], ["Se", "4a", 0, 0.3208, 0.3182], ["Se", "4a", 0, 0.3542, 0.676], ["Se", "4a", 0, 0.4965, 0.9229]], "relaxed_in": "r²SCAN+rVV10", "starting_structure": "a calculated one from the Alexandria database", "slab": {"atoms": 36, "thickness_A": 18.7, "surface_cell": {"a": 4.54, "b": 13.04, "gamma": 90.0}}}, "values": {"surface_energy_J_per_m2": 0.5, "work_function_eV": 4.59, "tensile_surface_stress_averaged_over_directions_N_per_m": -0.2, "outer_atoms_move_out_from_slab_middle_A": {"Se": -0.05}}, "ground_state": {"method": "r²SCAN+rVV10", "program": "dft", "energy_above_hull_meV_per_atom": 39, "magnetic_order": "none"}, "notes_on_the_results": {"notes": ["The final run, on a finer mesh than the relaxation's, leaves forces of up to 0.18 eV/Å, so the moves are rough."]}, "run_times": {"this_property": ["The learned potential PET-OMat, first guess at the structure, which DFT may not use (18 atoms): 7 s on 4 vCPUs (AMD EPYC).", "The learned potential PET-OMat, screening and relaxations of candidate slabs, 3 runs (at most 112 atoms): from 64 s (1 face) to 9.2 min (13 faces) on 16 vCPUs, summing to 12 min.", "r²SCAN+rVV10 relaxation in a fixed cell, 4 runs (cell with vacuum): from 63 s (18 atoms, 32 k-points, 6 steps) to 2.9 min (90 atoms, 6 k-points, 9 steps) on 16 vCPUs, summing to 7.4 min.", "r²SCAN+rVV10 single point, 8 runs: from 45 s (18 atoms, 72 k-points, cell with vacuum) to 2.4 min (90 atoms, 15 k-points, cell with vacuum) on 16 vCPUs (AMD EPYC), summing to 13 min.", "Together these used 8.5 vCPU-hours.", "These runs were for 4 cuts of its faces together."]}}